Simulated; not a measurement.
{"series": "X• + H₂ → X–H + H (X is the site's own atom), at the dangling bond that H109 leaves in a stack of SiO₂ on Si(001) (model 3), and in stacks of the same bonding, by the channel's share of Ge", "what_changes": "the channel's share of Ge", "about": "These values are gathered from the members' own records, and the series may have further members that aren't given here. A pair of members is compared in the methods that have both. The methods disagree on it if two put it in opposite orders, each by more than any stated margin, and it's otherwise too close to tell if one is within that margin. Signs are counted likewise. A percentage is null where the mean size is within the margin. Agreement between methods doesn't show that they're right.", "quantities": [{"quantity": "the barrier from the start, in eV", "methods_and_checks": [{"for": ["0%: a dangling bond on Si, backed by three Si (a model of the Pb1 centre), with Si"], "about": "Plane-wave PAW DFT, with waves that fade out about a cutoff of 510 eV and end at 561, the one k-point (¼, ¼, ¼) and 0.01 eV of Gaussian smearing. A learned potential proposed each route, and r²SCAN and HSE06 each relaxed its ends and its elastic band, unless a member's note says otherwise. The other hybrids are single points on HSE06's path, and the other functionals on r²SCAN's. Each member has its own lowest route, so the partner atoms can differ, as well as what the series changes. A route has a start and an end. Each is this route's own local minimum, with the reactants or the products side by side, and their lowest form can lie well under it. A site alone was relaxed once from the clean stack's structure, with no search for lower forms. Against 10 measured activation energies of H₂'s reaction with dangling bonds and of the H's loss, with zero-point terms, HSE06 was 0.35 eV off on average (16% of their size). That missed our marks, but beat predicting no change between like cases. The others' mean misses were: HISS 0.36 eV (17%), r²SCAN 0.39 eV (18%). At the Si and Ge of a channel, its barriers counted from H₂ in the gas were on average 0.33 eV too low (21%), and its energies to free an H atom 0.48 eV too high (18%). Some of the measured barriers count from H₂ dissolved in the oxide, which could move that first error by 0.1 eV (6%) either way. Those are all in Si, SiGe, SiC or SiO₂, and no other material's, passivant's or step's energy was checked. On SiO₂ on Si(001) (model 3): The disorder of so small a cell leaves a built-in field of about 0.5 V/nm in the film, in HSE06, which shifts its levels with depth."}, {"for": ["25%: a dangling bond on Si, backed by two Si and one Ge (a model of the Pb1 centre), with Si₀.₇₅Ge₀.₂₅"], "about": "Plane-wave PAW DFT, with waves that fade out about a cutoff of 510 eV and end at 561, the one k-point (¼, ¼, ¼) and 0.01 eV of Gaussian smearing. A learned potential proposed each route, and r²SCAN and HSE06 each relaxed its ends and its elastic band, unless a member's note says otherwise. The other hybrids are single points on HSE06's path, and the other functionals on r²SCAN's. Each member has its own lowest route, so the partner atoms can differ, as well as what the series changes. A route has a start and an end. Each is this route's own local minimum, with the reactants or the products side by side, and their lowest form can lie well under it. A site alone was relaxed once from the clean stack's structure, with no search for lower forms. Against 10 measured activation energies of H₂'s reaction with dangling bonds and of the H's loss, with zero-point terms, HSE06 was 0.35 eV off on average (16% of their size). That missed our marks, but beat predicting no change between like cases. The others' mean misses were: HISS 0.36 eV (17%), r²SCAN 0.39 eV (18%). At the Si and Ge of a channel, its barriers counted from H₂ in the gas were on average 0.33 eV too low (21%), and its energies to free an H atom 0.48 eV too high (18%). Some of the measured barriers count from H₂ dissolved in the oxide, which could move that first error by 0.1 eV (6%) either way. Those are all in Si, SiGe, SiC or SiO₂, and no other material's, passivant's or step's energy was checked. On SiO₂ on strained Si₀.₇₅Ge₀.₂₅(001): The disorder of so small a cell leaves a built-in field of about 0.5 V/nm in the film, in HSE06, which shifts its levels with depth. The alloy's order has two planes of pure Si and two of half Ge in turn, which a trend with depth will follow. The three planes beside interface 2 have no Ge."}, {"for": ["50%: a dangling bond on Si, backed by two Si and one Ge (a model of the Pb1 centre), with Si₀.₅Ge₀.₅"], "about": "Plane-wave PAW DFT, with waves that fade out about a cutoff of 510 eV and end at 561, the one k-point (¼, ¼, ¼) and 0.01 eV of Gaussian smearing. A learned potential proposed each route, and r²SCAN and HSE06 each relaxed its ends and its elastic band, unless a member's note says otherwise. The other hybrids are single points on HSE06's path, and the other functionals on r²SCAN's. Each member has its own lowest route, so the partner atoms can differ, as well as what the series changes. A route has a start and an end. Each is this route's own local minimum, with the reactants or the products side by side, and their lowest form can lie well under it. A site alone was relaxed once from the clean stack's structure, with no search for lower forms. Against 10 measured activation energies of H₂'s reaction with dangling bonds and of the H's loss, with zero-point terms, HSE06 was 0.35 eV off on average (16% of their size). That missed our marks, but beat predicting no change between like cases. The others' mean misses were: HISS 0.36 eV (17%), r²SCAN 0.39 eV (18%). At the Si and Ge of a channel, its barriers counted from H₂ in the gas were on average 0.33 eV too low (21%), and its energies to free an H atom 0.48 eV too high (18%). Some of the measured barriers count from H₂ dissolved in the oxide, which could move that first error by 0.1 eV (6%) either way. Those are all in Si, SiGe, SiC or SiO₂, and no other material's, passivant's or step's energy was checked. On SiO₂ on strained Si₀.₅Ge₀.₅(001): The disorder of so small a cell leaves a built-in field of about 0.5 V/nm in the film, in HSE06, which shifts its levels with depth."}], "members": [{"member": "0%: a dangling bond on Si, backed by three Si (a model of the Pb1 centre), with Si", "HSE06": 1.22, "HISS": 1.2, "LC-ωPBE": 1.19, "r²SCAN": 1.23, "r²SCAN+rVV10": 1.22, "RPBE": 1.33}, {"member": "25%: a dangling bond on Si, backed by two Si and one Ge (a model of the Pb1 centre), with Si₀.₇₅Ge₀.₂₅", "HSE06": 1.22, "HISS": 1.2, "LC-ωPBE": 1.19, "r²SCAN": 1.22, "r²SCAN+rVV10": 1.22, "RPBE": 1.32}, {"member": "50%: a dangling bond on Si, backed by two Si and one Ge (a model of the Pb1 centre), with Si₀.₅Ge₀.₅", "HSE06": 1.22, "HISS": 1.2, "LC-ωPBE": 1.19, "r²SCAN": 1.23, "r²SCAN+rVV10": 1.22, "RPBE": 1.33}], "agreement": {"margin": 0.05, "all methods": {"on_each_member's_sign": {"agree": 3, "disagree": 0}, "on_each_pair's_order": {"agree": 0, "disagree": 0, "too_close_to_tell": 3}}, "HISS against HSE06": {"on_each_member's_sign": {"agree": 3, "disagree": 0}, "on_each_pair's_order": {"agree": 0, "disagree": 0, "too_close_to_tell": 3}, "mean_difference": -0.02, "mean_absolute_difference_as_percent_of_the_mean_size": 1.6, "mean_absolute_difference_in_changes_between_members_as_percent_of_their_mean_size": null}, "LC-ωPBE against HSE06": {"on_each_member's_sign": {"agree": 3, "disagree": 0}, "on_each_pair's_order": {"agree": 0, "disagree": 0, "too_close_to_tell": 3}, "mean_difference": -0.03, "mean_absolute_difference_as_percent_of_the_mean_size": 2.5, "mean_absolute_difference_in_changes_between_members_as_percent_of_their_mean_size": null}, "r²SCAN against HSE06": {"on_each_member's_sign": {"agree": 3, "disagree": 0}, "on_each_pair's_order": {"agree": 0, "disagree": 0, "too_close_to_tell": 3}, "mean_difference": 0.00667, "mean_absolute_difference_as_percent_of_the_mean_size": 0.5, "mean_absolute_difference_in_changes_between_members_as_percent_of_their_mean_size": null}, "r²SCAN+rVV10 against HSE06": {"on_each_member's_sign": {"agree": 3, "disagree": 0}, "on_each_pair's_order": {"agree": 0, "disagree": 0, "too_close_to_tell": 3}, "mean_difference": 0.0, "mean_absolute_difference_as_percent_of_the_mean_size": 0.0, "mean_absolute_difference_in_changes_between_members_as_percent_of_their_mean_size": null}, "RPBE against HSE06": {"on_each_member's_sign": {"agree": 3, "disagree": 0}, "on_each_pair's_order": {"agree": 0, "disagree": 0, "too_close_to_tell": 3}, "mean_difference": 0.107, "mean_absolute_difference_as_percent_of_the_mean_size": 8.7, "mean_absolute_difference_in_changes_between_members_as_percent_of_their_mean_size": null}}}, {"quantity": "the reverse barrier, in eV", "methods_and_checks": [{"for": ["0%: a dangling bond on Si, backed by three Si (a model of the Pb1 centre), with Si"], "about": "Plane-wave PAW DFT, with waves that fade out about a cutoff of 510 eV and end at 561, the one k-point (¼, ¼, ¼) and 0.01 eV of Gaussian smearing. A learned potential proposed each route, and r²SCAN and HSE06 each relaxed its ends and its elastic band, unless a member's note says otherwise. The other hybrids are single points on HSE06's path, and the other functionals on r²SCAN's. Each member has its own lowest route, so the partner atoms can differ, as well as what the series changes. A route has a start and an end. Each is this route's own local minimum, with the reactants or the products side by side, and their lowest form can lie well under it. A site alone was relaxed once from the clean stack's structure, with no search for lower forms. Against 10 measured activation energies of H₂'s reaction with dangling bonds and of the H's loss, with zero-point terms, HSE06 was 0.35 eV off on average (16% of their size). That missed our marks, but beat predicting no change between like cases. The others' mean misses were: HISS 0.36 eV (17%), r²SCAN 0.39 eV (18%). At the Si and Ge of a channel, its barriers counted from H₂ in the gas were on average 0.33 eV too low (21%), and its energies to free an H atom 0.48 eV too high (18%). Some of the measured barriers count from H₂ dissolved in the oxide, which could move that first error by 0.1 eV (6%) either way. Those are all in Si, SiGe, SiC or SiO₂, and no other material's, passivant's or step's energy was checked. On SiO₂ on Si(001) (model 3): The disorder of so small a cell leaves a built-in field of about 0.5 V/nm in the film, in HSE06, which shifts its levels with depth."}, {"for": ["25%: a dangling bond on Si, backed by two Si and one Ge (a model of the Pb1 centre), with Si₀.₇₅Ge₀.₂₅"], "about": "Plane-wave PAW DFT, with waves that fade out about a cutoff of 510 eV and end at 561, the one k-point (¼, ¼, ¼) and 0.01 eV of Gaussian smearing. A learned potential proposed each route, and r²SCAN and HSE06 each relaxed its ends and its elastic band, unless a member's note says otherwise. The other hybrids are single points on HSE06's path, and the other functionals on r²SCAN's. Each member has its own lowest route, so the partner atoms can differ, as well as what the series changes. A route has a start and an end. Each is this route's own local minimum, with the reactants or the products side by side, and their lowest form can lie well under it. A site alone was relaxed once from the clean stack's structure, with no search for lower forms. Against 10 measured activation energies of H₂'s reaction with dangling bonds and of the H's loss, with zero-point terms, HSE06 was 0.35 eV off on average (16% of their size). That missed our marks, but beat predicting no change between like cases. The others' mean misses were: HISS 0.36 eV (17%), r²SCAN 0.39 eV (18%). At the Si and Ge of a channel, its barriers counted from H₂ in the gas were on average 0.33 eV too low (21%), and its energies to free an H atom 0.48 eV too high (18%). Some of the measured barriers count from H₂ dissolved in the oxide, which could move that first error by 0.1 eV (6%) either way. Those are all in Si, SiGe, SiC or SiO₂, and no other material's, passivant's or step's energy was checked. On SiO₂ on strained Si₀.₇₅Ge₀.₂₅(001): The disorder of so small a cell leaves a built-in field of about 0.5 V/nm in the film, in HSE06, which shifts its levels with depth. The alloy's order has two planes of pure Si and two of half Ge in turn, which a trend with depth will follow. The three planes beside interface 2 have no Ge."}, {"for": ["50%: a dangling bond on Si, backed by two Si and one Ge (a model of the Pb1 centre), with Si₀.₅Ge₀.₅"], "about": "Plane-wave PAW DFT, with waves that fade out about a cutoff of 510 eV and end at 561, the one k-point (¼, ¼, ¼) and 0.01 eV of Gaussian smearing. A learned potential proposed each route, and r²SCAN and HSE06 each relaxed its ends and its elastic band, unless a member's note says otherwise. The other hybrids are single points on HSE06's path, and the other functionals on r²SCAN's. Each member has its own lowest route, so the partner atoms can differ, as well as what the series changes. A route has a start and an end. Each is this route's own local minimum, with the reactants or the products side by side, and their lowest form can lie well under it. A site alone was relaxed once from the clean stack's structure, with no search for lower forms. Against 10 measured activation energies of H₂'s reaction with dangling bonds and of the H's loss, with zero-point terms, HSE06 was 0.35 eV off on average (16% of their size). That missed our marks, but beat predicting no change between like cases. The others' mean misses were: HISS 0.36 eV (17%), r²SCAN 0.39 eV (18%). At the Si and Ge of a channel, its barriers counted from H₂ in the gas were on average 0.33 eV too low (21%), and its energies to free an H atom 0.48 eV too high (18%). Some of the measured barriers count from H₂ dissolved in the oxide, which could move that first error by 0.1 eV (6%) either way. Those are all in Si, SiGe, SiC or SiO₂, and no other material's, passivant's or step's energy was checked. On SiO₂ on strained Si₀.₅Ge₀.₅(001): The disorder of so small a cell leaves a built-in field of about 0.5 V/nm in the film, in HSE06, which shifts its levels with depth."}], "members": [{"member": "0%: a dangling bond on Si, backed by three Si (a model of the Pb1 centre), with Si", "HSE06": 0.15, "HISS": 0.16, "LC-ωPBE": 0.19, "r²SCAN": 0.08, "r²SCAN+rVV10": 0.08, "RPBE": 0.17}, {"member": "25%: a dangling bond on Si, backed by two Si and one Ge (a model of the Pb1 centre), with Si₀.₇₅Ge₀.₂₅", "HSE06": 0.16, "HISS": 0.17, "LC-ωPBE": 0.2, "r²SCAN": 0.08, "r²SCAN+rVV10": 0.09, "RPBE": 0.19}, {"member": "50%: a dangling bond on Si, backed by two Si and one Ge (a model of the Pb1 centre), with Si₀.₅Ge₀.₅", "HSE06": 0.15, "HISS": 0.17, "LC-ωPBE": 0.2, "r²SCAN": 0.08, "r²SCAN+rVV10": 0.08, "RPBE": 0.19}], "agreement": {"margin": 0.05, "all methods": {"on_each_member's_sign": {"agree": 3, "disagree": 0}, "on_each_pair's_order": {"agree": 0, "disagree": 0, "too_close_to_tell": 3}}, "HISS against HSE06": {"on_each_member's_sign": {"agree": 3, "disagree": 0}, "on_each_pair's_order": {"agree": 0, "disagree": 0, "too_close_to_tell": 3}, "mean_difference": 0.0133, "mean_absolute_difference_as_percent_of_the_mean_size": 8.7, "mean_absolute_difference_in_changes_between_members_as_percent_of_their_mean_size": null}, "LC-ωPBE against HSE06": {"on_each_member's_sign": {"agree": 3, "disagree": 0}, "on_each_pair's_order": {"agree": 0, "disagree": 0, "too_close_to_tell": 3}, "mean_difference": 0.0433, "mean_absolute_difference_as_percent_of_the_mean_size": 28.3, "mean_absolute_difference_in_changes_between_members_as_percent_of_their_mean_size": null}, "r²SCAN against HSE06": {"on_each_member's_sign": {"agree": 3, "disagree": 0}, "on_each_pair's_order": {"agree": 0, "disagree": 0, "too_close_to_tell": 3}, "mean_difference": -0.0733, "mean_absolute_difference_as_percent_of_the_mean_size": 47.8, "mean_absolute_difference_in_changes_between_members_as_percent_of_their_mean_size": null}, "r²SCAN+rVV10 against HSE06": {"on_each_member's_sign": {"agree": 3, "disagree": 0}, "on_each_pair's_order": {"agree": 0, "disagree": 0, "too_close_to_tell": 3}, "mean_difference": -0.07, "mean_absolute_difference_as_percent_of_the_mean_size": 45.7, "mean_absolute_difference_in_changes_between_members_as_percent_of_their_mean_size": null}, "RPBE against HSE06": {"on_each_member's_sign": {"agree": 3, "disagree": 0}, "on_each_pair's_order": {"agree": 0, "disagree": 0, "too_close_to_tell": 3}, "mean_difference": 0.03, "mean_absolute_difference_as_percent_of_the_mean_size": 19.6, "mean_absolute_difference_in_changes_between_members_as_percent_of_their_mean_size": null}}}, {"quantity": "the reaction energy, in eV", "methods_and_checks": [{"for": ["0%: a dangling bond on Si, backed by three Si (a model of the Pb1 centre), with Si"], "about": "Plane-wave PAW DFT, with waves that fade out about a cutoff of 510 eV and end at 561, the one k-point (¼, ¼, ¼) and 0.01 eV of Gaussian smearing. A learned potential proposed each route, and r²SCAN and HSE06 each relaxed its ends and its elastic band, unless a member's note says otherwise. The other hybrids are single points on HSE06's path, and the other functionals on r²SCAN's. Each member has its own lowest route, so the partner atoms can differ, as well as what the series changes. A route has a start and an end. Each is this route's own local minimum, with the reactants or the products side by side, and their lowest form can lie well under it. A site alone was relaxed once from the clean stack's structure, with no search for lower forms. Against 10 measured activation energies of H₂'s reaction with dangling bonds and of the H's loss, with zero-point terms, HSE06 was 0.35 eV off on average (16% of their size). That missed our marks, but beat predicting no change between like cases. The others' mean misses were: HISS 0.36 eV (17%), r²SCAN 0.39 eV (18%). At the Si and Ge of a channel, its barriers counted from H₂ in the gas were on average 0.33 eV too low (21%), and its energies to free an H atom 0.48 eV too high (18%). Some of the measured barriers count from H₂ dissolved in the oxide, which could move that first error by 0.1 eV (6%) either way. Those are all in Si, SiGe, SiC or SiO₂, and no other material's, passivant's or step's energy was checked. On SiO₂ on Si(001) (model 3): The disorder of so small a cell leaves a built-in field of about 0.5 V/nm in the film, in HSE06, which shifts its levels with depth."}, {"for": ["25%: a dangling bond on Si, backed by two Si and one Ge (a model of the Pb1 centre), with Si₀.₇₅Ge₀.₂₅"], "about": "Plane-wave PAW DFT, with waves that fade out about a cutoff of 510 eV and end at 561, the one k-point (¼, ¼, ¼) and 0.01 eV of Gaussian smearing. A learned potential proposed each route, and r²SCAN and HSE06 each relaxed its ends and its elastic band, unless a member's note says otherwise. The other hybrids are single points on HSE06's path, and the other functionals on r²SCAN's. Each member has its own lowest route, so the partner atoms can differ, as well as what the series changes. A route has a start and an end. Each is this route's own local minimum, with the reactants or the products side by side, and their lowest form can lie well under it. A site alone was relaxed once from the clean stack's structure, with no search for lower forms. Against 10 measured activation energies of H₂'s reaction with dangling bonds and of the H's loss, with zero-point terms, HSE06 was 0.35 eV off on average (16% of their size). That missed our marks, but beat predicting no change between like cases. The others' mean misses were: HISS 0.36 eV (17%), r²SCAN 0.39 eV (18%). At the Si and Ge of a channel, its barriers counted from H₂ in the gas were on average 0.33 eV too low (21%), and its energies to free an H atom 0.48 eV too high (18%). Some of the measured barriers count from H₂ dissolved in the oxide, which could move that first error by 0.1 eV (6%) either way. Those are all in Si, SiGe, SiC or SiO₂, and no other material's, passivant's or step's energy was checked. On SiO₂ on strained Si₀.₇₅Ge₀.₂₅(001): The disorder of so small a cell leaves a built-in field of about 0.5 V/nm in the film, in HSE06, which shifts its levels with depth. The alloy's order has two planes of pure Si and two of half Ge in turn, which a trend with depth will follow. The three planes beside interface 2 have no Ge."}, {"for": ["50%: a dangling bond on Si, backed by two Si and one Ge (a model of the Pb1 centre), with Si₀.₅Ge₀.₅"], "about": "Plane-wave PAW DFT, with waves that fade out about a cutoff of 510 eV and end at 561, the one k-point (¼, ¼, ¼) and 0.01 eV of Gaussian smearing. A learned potential proposed each route, and r²SCAN and HSE06 each relaxed its ends and its elastic band, unless a member's note says otherwise. The other hybrids are single points on HSE06's path, and the other functionals on r²SCAN's. Each member has its own lowest route, so the partner atoms can differ, as well as what the series changes. A route has a start and an end. Each is this route's own local minimum, with the reactants or the products side by side, and their lowest form can lie well under it. A site alone was relaxed once from the clean stack's structure, with no search for lower forms. Against 10 measured activation energies of H₂'s reaction with dangling bonds and of the H's loss, with zero-point terms, HSE06 was 0.35 eV off on average (16% of their size). That missed our marks, but beat predicting no change between like cases. The others' mean misses were: HISS 0.36 eV (17%), r²SCAN 0.39 eV (18%). At the Si and Ge of a channel, its barriers counted from H₂ in the gas were on average 0.33 eV too low (21%), and its energies to free an H atom 0.48 eV too high (18%). Some of the measured barriers count from H₂ dissolved in the oxide, which could move that first error by 0.1 eV (6%) either way. Those are all in Si, SiGe, SiC or SiO₂, and no other material's, passivant's or step's energy was checked. On SiO₂ on strained Si₀.₅Ge₀.₅(001): The disorder of so small a cell leaves a built-in field of about 0.5 V/nm in the film, in HSE06, which shifts its levels with depth."}], "members": [{"member": "0%: a dangling bond on Si, backed by three Si (a model of the Pb1 centre), with Si", "HSE06": 1.07, "HISS": 1.04, "LC-ωPBE": 1.0, "r²SCAN": 1.15, "r²SCAN+rVV10": 1.14, "RPBE": 1.15}, {"member": "25%: a dangling bond on Si, backed by two Si and one Ge (a model of the Pb1 centre), with Si₀.₇₅Ge₀.₂₅", "HSE06": 1.06, "HISS": 1.03, "LC-ωPBE": 0.99, "r²SCAN": 1.14, "r²SCAN+rVV10": 1.13, "RPBE": 1.13}, {"member": "50%: a dangling bond on Si, backed by two Si and one Ge (a model of the Pb1 centre), with Si₀.₅Ge₀.₅", "HSE06": 1.06, "HISS": 1.03, "LC-ωPBE": 0.99, "r²SCAN": 1.15, "r²SCAN+rVV10": 1.14, "RPBE": 1.14}], "agreement": {"margin": 0.05, "all methods": {"on_each_member's_sign": {"agree": 3, "disagree": 0}, "on_each_pair's_order": {"agree": 0, "disagree": 0, "too_close_to_tell": 3}}, "HISS against HSE06": {"on_each_member's_sign": {"agree": 3, "disagree": 0}, "on_each_pair's_order": {"agree": 0, "disagree": 0, "too_close_to_tell": 3}, "mean_difference": -0.03, "mean_absolute_difference_as_percent_of_the_mean_size": 2.8, "mean_absolute_difference_in_changes_between_members_as_percent_of_their_mean_size": null}, "LC-ωPBE against HSE06": {"on_each_member's_sign": {"agree": 3, "disagree": 0}, "on_each_pair's_order": {"agree": 0, "disagree": 0, "too_close_to_tell": 3}, "mean_difference": -0.07, "mean_absolute_difference_as_percent_of_the_mean_size": 6.6, "mean_absolute_difference_in_changes_between_members_as_percent_of_their_mean_size": null}, "r²SCAN against HSE06": {"on_each_member's_sign": {"agree": 3, "disagree": 0}, "on_each_pair's_order": {"agree": 0, "disagree": 0, "too_close_to_tell": 3}, "mean_difference": 0.0833, "mean_absolute_difference_as_percent_of_the_mean_size": 7.8, "mean_absolute_difference_in_changes_between_members_as_percent_of_their_mean_size": null}, "r²SCAN+rVV10 against HSE06": {"on_each_member's_sign": {"agree": 3, "disagree": 0}, "on_each_pair's_order": {"agree": 0, "disagree": 0, "too_close_to_tell": 3}, "mean_difference": 0.0733, "mean_absolute_difference_as_percent_of_the_mean_size": 6.9, "mean_absolute_difference_in_changes_between_members_as_percent_of_their_mean_size": null}, "RPBE against HSE06": {"on_each_member's_sign": {"agree": 3, "disagree": 0}, "on_each_pair's_order": {"agree": 0, "disagree": 0, "too_close_to_tell": 3}, "mean_difference": 0.0767, "mean_absolute_difference_as_percent_of_the_mean_size": 7.2, "mean_absolute_difference_in_changes_between_members_as_percent_of_their_mean_size": null}}}, {"quantity": "the top's height over the separated reactants, with the site neutral, any molecule in the gas and any carrier at the band edge of the material that each member names, in eV", "methods_and_checks": [{"for": ["0%: a dangling bond on Si, backed by three Si (a model of the Pb1 centre), with Si"], "about": "Plane-wave PAW DFT, with waves that fade out about a cutoff of 510 eV and end at 561, the one k-point (¼, ¼, ¼) and 0.01 eV of Gaussian smearing. A learned potential proposed each route, and r²SCAN and HSE06 each relaxed its ends and its elastic band, unless a member's note says otherwise. The other hybrids are single points on HSE06's path, and the other functionals on r²SCAN's. Each member has its own lowest route, so the partner atoms can differ, as well as what the series changes. A route has a start and an end. Each is this route's own local minimum, with the reactants or the products side by side, and their lowest form can lie well under it. A site alone was relaxed once from the clean stack's structure, with no search for lower forms. Against 10 measured activation energies of H₂'s reaction with dangling bonds and of the H's loss, with zero-point terms, HSE06 was 0.35 eV off on average (16% of their size). That missed our marks, but beat predicting no change between like cases. The others' mean misses were: HISS 0.36 eV (17%), r²SCAN 0.39 eV (18%). At the Si and Ge of a channel, its barriers counted from H₂ in the gas were on average 0.33 eV too low (21%), and its energies to free an H atom 0.48 eV too high (18%). Some of the measured barriers count from H₂ dissolved in the oxide, which could move that first error by 0.1 eV (6%) either way. Those are all in Si, SiGe, SiC or SiO₂, and no other material's, passivant's or step's energy was checked. On SiO₂ on Si(001) (model 3): The disorder of so small a cell leaves a built-in field of about 0.5 V/nm in the film, in HSE06, which shifts its levels with depth."}, {"for": ["25%: a dangling bond on Si, backed by two Si and one Ge (a model of the Pb1 centre), with Si₀.₇₅Ge₀.₂₅"], "about": "Plane-wave PAW DFT, with waves that fade out about a cutoff of 510 eV and end at 561, the one k-point (¼, ¼, ¼) and 0.01 eV of Gaussian smearing. A learned potential proposed each route, and r²SCAN and HSE06 each relaxed its ends and its elastic band, unless a member's note says otherwise. The other hybrids are single points on HSE06's path, and the other functionals on r²SCAN's. Each member has its own lowest route, so the partner atoms can differ, as well as what the series changes. A route has a start and an end. Each is this route's own local minimum, with the reactants or the products side by side, and their lowest form can lie well under it. A site alone was relaxed once from the clean stack's structure, with no search for lower forms. Against 10 measured activation energies of H₂'s reaction with dangling bonds and of the H's loss, with zero-point terms, HSE06 was 0.35 eV off on average (16% of their size). That missed our marks, but beat predicting no change between like cases. The others' mean misses were: HISS 0.36 eV (17%), r²SCAN 0.39 eV (18%). At the Si and Ge of a channel, its barriers counted from H₂ in the gas were on average 0.33 eV too low (21%), and its energies to free an H atom 0.48 eV too high (18%). Some of the measured barriers count from H₂ dissolved in the oxide, which could move that first error by 0.1 eV (6%) either way. Those are all in Si, SiGe, SiC or SiO₂, and no other material's, passivant's or step's energy was checked. On SiO₂ on strained Si₀.₇₅Ge₀.₂₅(001): The disorder of so small a cell leaves a built-in field of about 0.5 V/nm in the film, in HSE06, which shifts its levels with depth. The alloy's order has two planes of pure Si and two of half Ge in turn, which a trend with depth will follow. The three planes beside interface 2 have no Ge."}, {"for": ["50%: a dangling bond on Si, backed by two Si and one Ge (a model of the Pb1 centre), with Si₀.₅Ge₀.₅"], "about": "Plane-wave PAW DFT, with waves that fade out about a cutoff of 510 eV and end at 561, the one k-point (¼, ¼, ¼) and 0.01 eV of Gaussian smearing. A learned potential proposed each route, and r²SCAN and HSE06 each relaxed its ends and its elastic band, unless a member's note says otherwise. The other hybrids are single points on HSE06's path, and the other functionals on r²SCAN's. Each member has its own lowest route, so the partner atoms can differ, as well as what the series changes. A route has a start and an end. Each is this route's own local minimum, with the reactants or the products side by side, and their lowest form can lie well under it. A site alone was relaxed once from the clean stack's structure, with no search for lower forms. Against 10 measured activation energies of H₂'s reaction with dangling bonds and of the H's loss, with zero-point terms, HSE06 was 0.35 eV off on average (16% of their size). That missed our marks, but beat predicting no change between like cases. The others' mean misses were: HISS 0.36 eV (17%), r²SCAN 0.39 eV (18%). At the Si and Ge of a channel, its barriers counted from H₂ in the gas were on average 0.33 eV too low (21%), and its energies to free an H atom 0.48 eV too high (18%). Some of the measured barriers count from H₂ dissolved in the oxide, which could move that first error by 0.1 eV (6%) either way. Those are all in Si, SiGe, SiC or SiO₂, and no other material's, passivant's or step's energy was checked. On SiO₂ on strained Si₀.₅Ge₀.₅(001): The disorder of so small a cell leaves a built-in field of about 0.5 V/nm in the film, in HSE06, which shifts its levels with depth."}], "members": [{"member": "0%: a dangling bond on Si, backed by three Si (a model of the Pb1 centre), with Si", "HSE06": 1.39, "HISS": 1.32, "LC-ωPBE": 1.33, "r²SCAN": 1.34, "r²SCAN+rVV10": 1.24, "RPBE": 1.74}, {"member": "25%: a dangling bond on Si, backed by two Si and one Ge (a model of the Pb1 centre), with Si₀.₇₅Ge₀.₂₅", "HSE06": 1.39, "HISS": 1.32, "LC-ωPBE": 1.32, "r²SCAN": 1.34, "r²SCAN+rVV10": 1.24, "RPBE": 1.75}, {"member": "50%: a dangling bond on Si, backed by two Si and one Ge (a model of the Pb1 centre), with Si₀.₅Ge₀.₅", "HSE06": 1.39, "HISS": 1.32, "LC-ωPBE": 1.32, "r²SCAN": 1.34, "r²SCAN+rVV10": 1.24, "RPBE": 1.75}], "agreement": {"margin": 0.05, "all methods": {"on_each_member's_sign": {"agree": 3, "disagree": 0}, "on_each_pair's_order": {"agree": 0, "disagree": 0, "too_close_to_tell": 3}}, "HISS against HSE06": {"on_each_member's_sign": {"agree": 3, "disagree": 0}, "on_each_pair's_order": {"agree": 0, "disagree": 0, "too_close_to_tell": 3}, "mean_difference": -0.07, "mean_absolute_difference_as_percent_of_the_mean_size": 5.0, "mean_absolute_difference_in_changes_between_members_as_percent_of_their_mean_size": null}, "LC-ωPBE against HSE06": {"on_each_member's_sign": {"agree": 3, "disagree": 0}, "on_each_pair's_order": {"agree": 0, "disagree": 0, "too_close_to_tell": 3}, "mean_difference": -0.0667, "mean_absolute_difference_as_percent_of_the_mean_size": 4.8, "mean_absolute_difference_in_changes_between_members_as_percent_of_their_mean_size": null}, "r²SCAN against HSE06": {"on_each_member's_sign": {"agree": 3, "disagree": 0}, "on_each_pair's_order": {"agree": 0, "disagree": 0, "too_close_to_tell": 3}, "mean_difference": -0.05, "mean_absolute_difference_as_percent_of_the_mean_size": 3.6, "mean_absolute_difference_in_changes_between_members_as_percent_of_their_mean_size": null}, "r²SCAN+rVV10 against HSE06": {"on_each_member's_sign": {"agree": 3, "disagree": 0}, "on_each_pair's_order": {"agree": 0, "disagree": 0, "too_close_to_tell": 3}, "mean_difference": -0.15, "mean_absolute_difference_as_percent_of_the_mean_size": 10.8, "mean_absolute_difference_in_changes_between_members_as_percent_of_their_mean_size": null}, "RPBE against HSE06": {"on_each_member's_sign": {"agree": 3, "disagree": 0}, "on_each_pair's_order": {"agree": 0, "disagree": 0, "too_close_to_tell": 3}, "mean_difference": 0.357, "mean_absolute_difference_as_percent_of_the_mean_size": 25.7, "mean_absolute_difference_in_changes_between_members_as_percent_of_their_mean_size": null}}}, {"quantity": "the reaction energy between the separated reactants and products, in eV", "methods_and_checks": [{"for": ["0%: a dangling bond on Si, backed by three Si (a model of the Pb1 centre), with Si"], "about": "Plane-wave PAW DFT, with waves that fade out about a cutoff of 510 eV and end at 561, the one k-point (¼, ¼, ¼) and 0.01 eV of Gaussian smearing. A learned potential proposed each route, and r²SCAN and HSE06 each relaxed its ends and its elastic band, unless a member's note says otherwise. The other hybrids are single points on HSE06's path, and the other functionals on r²SCAN's. Each member has its own lowest route, so the partner atoms can differ, as well as what the series changes. A route has a start and an end. Each is this route's own local minimum, with the reactants or the products side by side, and their lowest form can lie well under it. A site alone was relaxed once from the clean stack's structure, with no search for lower forms. Against 10 measured activation energies of H₂'s reaction with dangling bonds and of the H's loss, with zero-point terms, HSE06 was 0.35 eV off on average (16% of their size). That missed our marks, but beat predicting no change between like cases. The others' mean misses were: HISS 0.36 eV (17%), r²SCAN 0.39 eV (18%). At the Si and Ge of a channel, its barriers counted from H₂ in the gas were on average 0.33 eV too low (21%), and its energies to free an H atom 0.48 eV too high (18%). Some of the measured barriers count from H₂ dissolved in the oxide, which could move that first error by 0.1 eV (6%) either way. Those are all in Si, SiGe, SiC or SiO₂, and no other material's, passivant's or step's energy was checked. On SiO₂ on Si(001) (model 3): The disorder of so small a cell leaves a built-in field of about 0.5 V/nm in the film, in HSE06, which shifts its levels with depth."}, {"for": ["25%: a dangling bond on Si, backed by two Si and one Ge (a model of the Pb1 centre), with Si₀.₇₅Ge₀.₂₅"], "about": "Plane-wave PAW DFT, with waves that fade out about a cutoff of 510 eV and end at 561, the one k-point (¼, ¼, ¼) and 0.01 eV of Gaussian smearing. A learned potential proposed each route, and r²SCAN and HSE06 each relaxed its ends and its elastic band, unless a member's note says otherwise. The other hybrids are single points on HSE06's path, and the other functionals on r²SCAN's. Each member has its own lowest route, so the partner atoms can differ, as well as what the series changes. A route has a start and an end. Each is this route's own local minimum, with the reactants or the products side by side, and their lowest form can lie well under it. A site alone was relaxed once from the clean stack's structure, with no search for lower forms. Against 10 measured activation energies of H₂'s reaction with dangling bonds and of the H's loss, with zero-point terms, HSE06 was 0.35 eV off on average (16% of their size). That missed our marks, but beat predicting no change between like cases. The others' mean misses were: HISS 0.36 eV (17%), r²SCAN 0.39 eV (18%). At the Si and Ge of a channel, its barriers counted from H₂ in the gas were on average 0.33 eV too low (21%), and its energies to free an H atom 0.48 eV too high (18%). Some of the measured barriers count from H₂ dissolved in the oxide, which could move that first error by 0.1 eV (6%) either way. Those are all in Si, SiGe, SiC or SiO₂, and no other material's, passivant's or step's energy was checked. On SiO₂ on strained Si₀.₇₅Ge₀.₂₅(001): The disorder of so small a cell leaves a built-in field of about 0.5 V/nm in the film, in HSE06, which shifts its levels with depth. The alloy's order has two planes of pure Si and two of half Ge in turn, which a trend with depth will follow. The three planes beside interface 2 have no Ge."}, {"for": ["50%: a dangling bond on Si, backed by two Si and one Ge (a model of the Pb1 centre), with Si₀.₅Ge₀.₅"], "about": "Plane-wave PAW DFT, with waves that fade out about a cutoff of 510 eV and end at 561, the one k-point (¼, ¼, ¼) and 0.01 eV of Gaussian smearing. A learned potential proposed each route, and r²SCAN and HSE06 each relaxed its ends and its elastic band, unless a member's note says otherwise. The other hybrids are single points on HSE06's path, and the other functionals on r²SCAN's. Each member has its own lowest route, so the partner atoms can differ, as well as what the series changes. A route has a start and an end. Each is this route's own local minimum, with the reactants or the products side by side, and their lowest form can lie well under it. A site alone was relaxed once from the clean stack's structure, with no search for lower forms. Against 10 measured activation energies of H₂'s reaction with dangling bonds and of the H's loss, with zero-point terms, HSE06 was 0.35 eV off on average (16% of their size). That missed our marks, but beat predicting no change between like cases. The others' mean misses were: HISS 0.36 eV (17%), r²SCAN 0.39 eV (18%). At the Si and Ge of a channel, its barriers counted from H₂ in the gas were on average 0.33 eV too low (21%), and its energies to free an H atom 0.48 eV too high (18%). Some of the measured barriers count from H₂ dissolved in the oxide, which could move that first error by 0.1 eV (6%) either way. Those are all in Si, SiGe, SiC or SiO₂, and no other material's, passivant's or step's energy was checked. On SiO₂ on strained Si₀.₅Ge₀.₅(001): The disorder of so small a cell leaves a built-in field of about 0.5 V/nm in the film, in HSE06, which shifts its levels with depth."}], "members": [{"member": "0%: a dangling bond on Si, backed by three Si (a model of the Pb1 centre), with Si", "HSE06": 1.22, "HISS": 1.15, "LC-ωPBE": 1.11, "r²SCAN": 1.35, "r²SCAN+rVV10": 1.32, "RPBE": 1.46}, {"member": "25%: a dangling bond on Si, backed by two Si and one Ge (a model of the Pb1 centre), with Si₀.₇₅Ge₀.₂₅", "HSE06": 1.21, "HISS": 1.13, "LC-ωPBE": 1.09, "r²SCAN": 1.34, "r²SCAN+rVV10": 1.31, "RPBE": 1.46}, {"member": "50%: a dangling bond on Si, backed by two Si and one Ge (a model of the Pb1 centre), with Si₀.₅Ge₀.₅", "HSE06": 1.21, "HISS": 1.14, "LC-ωPBE": 1.09, "r²SCAN": 1.34, "r²SCAN+rVV10": 1.32, "RPBE": 1.46}], "agreement": {"margin": 0.05, "all methods": {"on_each_member's_sign": {"agree": 3, "disagree": 0}, "on_each_pair's_order": {"agree": 0, "disagree": 0, "too_close_to_tell": 3}}, "HISS against HSE06": {"on_each_member's_sign": {"agree": 3, "disagree": 0}, "on_each_pair's_order": {"agree": 0, "disagree": 0, "too_close_to_tell": 3}, "mean_difference": -0.0733, "mean_absolute_difference_as_percent_of_the_mean_size": 6.0, "mean_absolute_difference_in_changes_between_members_as_percent_of_their_mean_size": null}, "LC-ωPBE against HSE06": {"on_each_member's_sign": {"agree": 3, "disagree": 0}, "on_each_pair's_order": {"agree": 0, "disagree": 0, "too_close_to_tell": 3}, "mean_difference": -0.117, "mean_absolute_difference_as_percent_of_the_mean_size": 9.6, "mean_absolute_difference_in_changes_between_members_as_percent_of_their_mean_size": null}, "r²SCAN against HSE06": {"on_each_member's_sign": {"agree": 3, "disagree": 0}, "on_each_pair's_order": {"agree": 0, "disagree": 0, "too_close_to_tell": 3}, "mean_difference": 0.13, "mean_absolute_difference_as_percent_of_the_mean_size": 10.7, "mean_absolute_difference_in_changes_between_members_as_percent_of_their_mean_size": null}, "r²SCAN+rVV10 against HSE06": {"on_each_member's_sign": {"agree": 3, "disagree": 0}, "on_each_pair's_order": {"agree": 0, "disagree": 0, "too_close_to_tell": 3}, "mean_difference": 0.103, "mean_absolute_difference_as_percent_of_the_mean_size": 8.5, "mean_absolute_difference_in_changes_between_members_as_percent_of_their_mean_size": null}, "RPBE against HSE06": {"on_each_member's_sign": {"agree": 3, "disagree": 0}, "on_each_pair's_order": {"agree": 0, "disagree": 0, "too_close_to_tell": 3}, "mean_difference": 0.247, "mean_absolute_difference_as_percent_of_the_mean_size": 20.3, "mean_absolute_difference_in_changes_between_members_as_percent_of_their_mean_size": null}}}]}